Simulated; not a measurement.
{"formula": "Hf2V4Ga3N3", "space_group": "C2/c", "property": "electric field gradients and quadrupole couplings", "method": {"name": "r²SCAN", "program": "dft", "known_error": "In our tests on 74 crystals, none a known magnet or with a U, 83 quadrupole couplings lay typically 10% from the measured ones, but small ones can be far off, and in four salts with nearly degenerate d orbitals Fe's Mössbauer splittings were mostly 1.6 to 3 times too large."}, "notes": ["The gradients are for atoms at rest. Vzz is the tensor's principal value of largest size. A coupling is the size of eQVzz/h, for the isotope's tabulated quadrupole moment Q (Stone, IAEA, INDC(NDS)-0833, 2021). A site's number counts its element's sites in the structure's order.", "Spin–orbit coupling is left out, which can move the gradients at and beside Hf. In our tests it moved some heavy elements' by next to nothing, and Bi's in Bi₂Se₃ by over half.", "The gradients are those of the magnetic state, whose order, uneven filling of the orbitals or slight distortion can give a site a gradient or an asymmetry that the structure's symmetry forbids. Where it makes a site's atoms differ, the largest is given. An NQR line leaves out the hyperfine field of that order, which would split it."], "caution": "Some of these results are doubtful; see the notes after them.", "structure": {"cell": {"a": 9.081, "b": 5.259, "c": 13.169, "beta": 103.22}, "sites": [["Hf", "8f", 0.0465, 0.0825, 0.8915], ["V", "8f", 0.11, 0.4196, 0.0774], ["V", "8f", 0.2225, 0.4166, 0.4226], ["Ga", "4e", 0, 0.4706, 0.25], ["Ga", "8f", 0.2233, 0.1406, 0.2501], ["N", "4c", 0.25, 0.25, 0], ["N", "8f", 0.0799, 0.2399, 0.4998]], "relaxed_in": "r²SCAN", "starting_structure": "a calculated one from the Open Quantum Materials Database"}, "values": {"sites": {"Hf": {"Vzz_1e21_V_per_m2": 2.19, "asymmetry": 0.34, "isotope": "177Hf", "quadrupole_coupling_size_MHz": 178, "highest_NQR_line_MHz": 37.8}, "V1": {"Vzz_1e21_V_per_m2": 0.42, "asymmetry": 0.77, "isotope": "51V", "quadrupole_coupling_size_MHz": 0.531, "highest_NQR_line_MHz": 0.107}, "V2": {"Vzz_1e21_V_per_m2": -0.51, "asymmetry": 0.93, "isotope": "51V", "quadrupole_coupling_size_MHz": 0.637, "highest_NQR_line_MHz": 0.124}, "Ga1": {"Vzz_1e21_V_per_m2": -12.1, "asymmetry": 0.26, "Vzz_axis": "at 89° to its shortest bond (to Ga)", "isotope": "69Ga", "quadrupole_coupling_size_MHz": 49.9, "highest_NQR_line_MHz": 25.2}, "Ga2": {"Vzz_1e21_V_per_m2": -11.9, "asymmetry": 0.24, "Vzz_axis": "at 89° to its shortest bond (to Ga)", "isotope": "69Ga", "quadrupole_coupling_size_MHz": 49.4, "highest_NQR_line_MHz": 24.9}, "N1": {"Vzz_1e21_V_per_m2": 0.67, "asymmetry": 0.68, "isotope": "14N", "quadrupole_coupling_size_MHz": 0.329, "highest_NQR_line_MHz": 0.303}, "N2": {"Vzz_1e21_V_per_m2": -0.42, "asymmetry": 0.28, "isotope": "14N", "quadrupole_coupling_size_MHz": 0.21, "highest_NQR_line_MHz": 0.172}}}, "ground_state": {"method": "r²SCAN", "program": "dft", "energy_above_hull_meV_per_atom": 0, "magnetic_order": "antiferromagnetic"}, "notes_on_the_results": {"notes": ["By Löwdin's projections, Ga1's p orbital along the axis of Vzz holds 1.06 electrons, and the two across it 0.73 each on average; Ga2's p orbital along the axis of Vzz holds 1.06 electrons, and the two across it 0.74 each on average. These counts move charge from anions to cations, so they compare only between sites with like neighbours, and to about 0.03 electron. In our tests such counts followed large changes of a gradient, but not always those of about 10%.", "At Hf, V1, V2, N1 and N2, a coarser mesh of k-points may change the gradient by up to a quarter, or by 0.04 × 10²¹ V/m² where it is small.", "Where the asymmetry is near 1, Vzz's sign and axis say little.", "The remaining notes are on the crystal's structure and ground state.", "Only some starts reach its moments, and DFT often gives such a metal moments that the real one lacks, so this one's may not be real."]}, "run_times": {"this_property": ["r²SCAN single point with electric field gradients, 2 runs (24 atoms, spin-polarised): 7.2 min (288 k-points) and 13 min (676 k-points) on 16 vCPUs (Intel Xeon).", "r²SCAN single point (24 atoms, 288 k-points, spin-polarised): 3.9 min on 16 vCPUs (AMD EPYC).", "Together these used 6.4 vCPU-hours."]}}